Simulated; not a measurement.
{"formula": "LaNiO2(O2)", "space_group": "P-1", "property": "Bader charges", "method": {"name": "r²SCAN+U (U = 2.4 eV on Ni), with Bader's analysis of the density", "program": "our DFT code", "known_error": "In our tests on over 100 crystals, our DFT code's and VASP's mean charges of an element differed by 0.01 e in the median, and by about 0.3 e at most, in perchlorates, where our DFT code's match a calculation with all the electrons."}, "notes": ["Sites are numbered by element in the order of the structure's list, and are given only where an element's atoms differ by 0.05 e or more.", "A Bader charge is not an oxidation state: in a salt it's usually smaller, and in an alloy it also counts how the atoms share the space.", "Our own script averages the atoms' charges, and gives any maximum of the density on a bond between two like atoms of a non-metal or metalloid to those atoms.", "The remaining notes are on the crystal's structure and ground state.", "In our tests on oxides, the gap in r²SCAN with a U missed measured ones by 0.5 eV on average, and was about as often too wide as too narrow.", "r²SCAN+U can choose the wrong magnetic order, or give one to a crystal that really has none."], "values": {"mean_charges_e": {"La": 2.22, "Ni": 1.39, "O": -0.9}, "charges_of_unlike_sites_e": {"O1": -0.59, "O2": -1.21}, "mean_basin_volumes_Å3": {"La": 18.2, "Ni": 9.5, "O": 12.4}}, "structure": {"cell": {"a": 3.977, "b": 4.021, "c": 5.732, "alpha": 72.42, "beta": 74.47, "gamma": 63.64}, "sites": [["La", "1a", 0, 0, 0], ["Ni", "1h", 0.5, 0.5, 0.5], ["O", "2i", 0.0032, 0.1676, 0.5211], ["O", "2i", 0.382, 0.3886, 0.8322]], "relaxed_in": "r²SCAN+U (U = 2.4 eV on Ni)", "starting_structure": "a calculated one from the Alexandria database"}, "ground_state": {"method": "r²SCAN+U", "program": "our DFT code", "energy_above_hull_meV_per_atom": 169, "magnetic_order": "antiferromagnetic"}, "run_times": {"this_property": ["Our DFT code, r²SCAN+U single point with Bader charges (12 atoms, 270 k-points, spin-polarised): 23 s on 16 vCPUs (AMD EPYC)."]}}